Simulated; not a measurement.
{"title": "On LaF₃(0001), Al(CH₃)₃ hands one CH₃ to one La atom that has 2 already, and leaves with one of the surface's halogen atoms", "sort": "barrier of a ligand exchange", "process": "A model of a step in thermal atomic layer etching. Materials and reagents are varied systematically, so this pair needn't be a known or workable etch.", "equation": "F* + Al(CH₃)₃ → CH₃* + AlF(CH₃)₂", "notation": "A star marks what is bound to the surface. Each gas is the one written molecule, though some would condense or form dimers, as those of Al and Ga do strongly.", "surface": "LaF₃(0001). The reacting atom is one of the top La atoms, chosen for its low coordination. Before any exchange it has 9 F as neighbours, of which no F is terminal. Only paths that hand the ligand to that atom were searched. It already carries 2 CH₃ in place of as many of the surface's F, in the lowest form that a search with the potential and DFT's relaxations found.", "series": [{"series": "On fluorides and fluorinated surfaces, Al(CH₃)₃ hands one CH₃ to a metal atom that has 2 already, and leaves with one of the surface's halogen atoms", "what_changes": "the surface", "here": "LaF₃(0001)"}, {"series": "On LaF₃(0001), Al(CH₃)₃ hands one CH₃ after another to one La atom", "what_changes": "the number that the atom has already", "here": 2}], "method": {"slab": "The slab was cut from the crystal, at r²SCAN+rVV10's lattice, as a stoichiometric and nonpolar one whose ending the learned potential PET-MAD chose. Both its sides were relaxed in r²SCAN+rVV10 before its lowest atoms were held. For this record DFT relaxed all but the 24 held atoms of the slab's 114 (La₂₇C₂H₆F₇₉), in a periodic cell of 12.39 by 12.39 Å at 60° (1.33 nm²) that is 27.5 Å high.", "dft": "Plane-wave PAW DFT, with a cutoff of 570 eV (around which the plane waves fade out), the Γ point alone, Gaussian smearing of 0.02 eV and a dipole correction. Each gas is one molecule in a box, at the same cutoff. Structures were converged on r²SCAN+rVV10's own forces, to 0.03 eV/Å unless a doubt says otherwise, by our optimiser, in which a learned potential only chooses the next point. Each energy is then a single point with a search for lower electronic states, magnetic ones included. The values in HSE06-D3(BJ), rev-vdW-DF2, RPBE and ωB97M-V are such single points on r²SCAN+rVV10's structures, and not those methods' own minima or saddles. RPBE has no dispersion term, so can put a state that dispersion binds, as it does a large adsorbed molecule, far too high.", "search": "Paths were searched with the potential PET-MAD (PET-MAD-S 1.6, learned from r²SCAN without spin), with D3(BJ) added. From 48 choices of reacting atoms it relaxed 197 poses with the bonds half made, tried to climb from 39 of them to saddles, and drove the bonds from 20 other starts, and found 23 paths, repeats included. The choices were of these sorts: Al goes to a bridging F that isn't bonded to that La atom; Al goes to a bridging F of the same La atom. 3 of the lowest paths were then tried in DFT. The record gives one that runs downhill from the gas if there is one, and otherwise the lowest, preferring those without side reactions. Each saddle has a negative curvature in DFT, and was followed down on both sides. A lower path, or another reaction altogether, may exist. Any barrier between the gas and the path's start wasn't searched for in DFT. Where a path's products lie above its saddle, it was ranked mostly by their energy in the potential. The potential also searched for deeper bound states, from about 30 starts in which the ligand had already passed. By the potential, none was deep enough for its rise to the products to exceed the path's largest.", "zero_point_terms": "They are harmonic, from the vibrations of 17 atoms at and around the reacting bonds, with all the others held.", "warnings": "The optimiser's points go through the program's interface for dynamics, which can warn of a trajectory's energy whenever the search jumps to an unrelated structure. A real change of electronic state at a given structure shows against its single point, and is then listed as a doubt."}, "known_errors": ["This sort missed our check against the temperatures at which chlorosilanes begin to exchange Cl for F on fluoride powders, which tests only an order. Over 14 cases, the path's highest point over the free reagent in r²SCAN+rVV10 put 16 of 22 like pairs (73%) in the measured order, where the mark was 75% and chance gives 50%. No other reagent or sort of surface was tested. Si(CH₃)₄, which doesn't react, lay above SiCl₄ on 5 of the 5 fluorides that have both values, where the mark was 5 of 6. No single step's measured barrier was found.", "A search with twice the effort and another seed led DFT to a highest saddle or a product over 0.1 eV lower in 8 of 28 repeated cases (by up to 1.19 eV), and to another sort of outcome in 3. On bare oxides alone, it found a lower one in 4 of 7. A finer k-mesh changed 14 cases' energies by 0.003 eV on average (0.4% of their mean size), and by at most 0.01.", "Molecules and crystals passed our check of the changes between like cases, against measured or tabulated enthalpies, which include the vibrations that these energies lack. r²SCAN+rVV10's mean errors, with their shares of the enthalpies' mean size, were 0.17 eV (5%) for 19 sublimations of halides, 0.10 eV (9%) for 13 gaseous dimers and adducts, 0.31 eV (33%) for 9 gas reactions that each exchange two to four F for Cl (half of it from InF₃ alone) and 0.33 eV (35%) for 4 reactions that form gaseous acetylacetonates. In the first two groups its values mostly lie above the enthalpies. On r²SCAN+rVV10's structures the four shares were 4, 8, 50 and 52% in HSE06-D3(BJ); 11, 10, 39 and 46% in rev-vdW-DF2; 43, 42, 41 and 53% in RPBE; 4, 5, 35 and 24% in ωB97M-V.", "Energies are electronic ones, extrapolated to no smearing, with no zero-point, thermal or entropy terms and no spin–orbit coupling. They hold for this slab and coverage, and the slab's size wasn't varied for this case."], "doubts": ["Some of these results are doubtful; see the notes after them."], "reacting_bonds": {"site_and_mechanism": "Al goes to a bridging F that isn't bonded to that La atom", "bonds_to_form": ["C124–La27", "Al115–F96"], "bonds_to_break": ["Al115–C124"], "bonds_free_to_break_or_stay": ["F96–La5", "F96–La22"]}, "outcome": "One saddle was found on the path. The step's largest rise is from the adsorbed complex to the products apart.", "values": [{"quantity": "barrier", "definition": "The energy of the saddle less that of the adsorbed complex. The path itself starts 0.22 eV above the latter, and no barrier between those two was calculated.", "eV": {"r²SCAN+rVV10": 1.76, "HSE06-D3(BJ)": 1.78, "rev-vdW-DF2": 1.68, "RPBE": 1.69, "ωB97M-V": 1.78}, "agreement": "The slab's 4 methods with dispersion span 0.10 eV, or 6% of r²SCAN+rVV10's value.", "zero_point_term_to_add_eV": {"r²SCAN+rVV10": 0.01}}, {"quantity": "saddle's energy from the gas", "definition": "The energy of the saddle less that of the reactants apart. It's negative where the saddle lies below the gas's level.", "eV": {"r²SCAN+rVV10": 0.17, "HSE06-D3(BJ)": 0.14, "rev-vdW-DF2": 0.41, "RPBE": 1.52, "ωB97M-V": 0.2}, "agreement": "The slab's 4 methods with dispersion agree on the sign, and span 0.27 eV, or 159% of r²SCAN+rVV10's value. RPBE, without dispersion, has the same sign as r²SCAN+rVV10.", "zero_point_term_to_add_eV": {"r²SCAN+rVV10": 0.07}}, {"quantity": "reverse barrier", "definition": "The energy of the saddle less that of the path's end.", "eV": {"r²SCAN+rVV10": 0.49, "HSE06-D3(BJ)": 0.52, "rev-vdW-DF2": 0.47, "RPBE": 0.56, "ωB97M-V": 0.48}, "agreement": "The slab's 4 methods with dispersion span 0.05 eV, or 10% of r²SCAN+rVV10's value.", "zero_point_term_to_add_eV": {"r²SCAN+rVV10": 0.01}}, {"quantity": "largest rise", "definition": "Each method's own largest rise from one state to a later one, between the reactants and the products, among the states that it calculated. In r²SCAN+rVV10 it's from the adsorbed complex to the products apart.", "eV": {"r²SCAN+rVV10": 2.45, "HSE06-D3(BJ)": 2.47, "rev-vdW-DF2": 2.11, "RPBE": 1.69, "ωB97M-V": 2.41}, "agreement": "The slab's 4 methods with dispersion span 0.36 eV, or 15% of r²SCAN+rVV10's value.", "zero_point_term_to_add_eV": {"r²SCAN+rVV10": -0.07}}, {"quantity": "adsorption energy", "definition": "The energy of the adsorbed complex less that of the reactants apart. It's negative where the gas binds. That state is a chemically bound adduct, with Al115–F92 formed. Only places near the reacting sites were searched.", "eV": {"r²SCAN+rVV10": -1.6, "HSE06-D3(BJ)": -1.64, "rev-vdW-DF2": -1.28, "RPBE": -0.18, "ωB97M-V": -1.58}, "agreement": "The slab's 4 methods with dispersion agree on the sign, and span 0.36 eV, or 22% of r²SCAN+rVV10's value. RPBE, without dispersion, has the same sign as r²SCAN+rVV10.", "zero_point_term_to_add_eV": {"r²SCAN+rVV10": 0.06}}, {"quantity": "reaction energy", "definition": "The energy of the products apart less that of the reactants apart. It's negative where the step releases energy. The surface after was relaxed from this path's end, and may not be in its lowest form.", "eV": {"r²SCAN+rVV10": 0.86, "HSE06-D3(BJ)": 0.83, "rev-vdW-DF2": 0.83, "RPBE": 1.0, "ωB97M-V": 0.83}, "agreement": "The slab's 4 methods with dispersion agree on the sign, and span 0.03 eV, or 3% of r²SCAN+rVV10's value. RPBE, without dispersion, has the same sign as r²SCAN+rVV10.", "zero_point_term_to_add_eV": {"r²SCAN+rVV10": -0.01}}, {"quantity": "reaction energy before anything leaves", "definition": "The energy of the path's end less that of the reactants apart.", "eV": {"r²SCAN+rVV10": -0.33, "HSE06-D3(BJ)": -0.38, "rev-vdW-DF2": -0.06, "RPBE": 0.95, "ωB97M-V": -0.28}, "agreement": "The slab's 4 methods with dispersion agree on the sign, and span 0.32 eV, or 97% of r²SCAN+rVV10's value. RPBE, without dispersion, has the opposite sign to r²SCAN+rVV10.", "zero_point_term_to_add_eV": {"r²SCAN+rVV10": 0.06}}, {"quantity": "desorption energy of what leaves", "definition": "The energy of the products apart less that of the path's end. It includes the surface's relaxation afterwards, and no barrier to it was searched for.", "eV": {"r²SCAN+rVV10": 1.18, "HSE06-D3(BJ)": 1.22, "rev-vdW-DF2": 0.89, "RPBE": 0.04, "ωB97M-V": 1.12}, "agreement": "The slab's 4 methods with dispersion agree on the sign, and span 0.33 eV, or 28% of r²SCAN+rVV10's value. RPBE, without dispersion, has the same sign as r²SCAN+rVV10.", "zero_point_term_to_add_eV": {"r²SCAN+rVV10": -0.06}}], "rate_constants": {"about": "log₁₀ of rates in s⁻¹ over one saddle at one site, by harmonic transition-state theory. Each takes its method's energies, and r²SCAN+rVV10's quantum vibrations of the atoms that the zero-point terms cover, with those under 50 cm⁻¹ raised to that. The spread is that of the methods with dispersion. It isn't the whole error, since tunnelling, other paths, anharmonic motion and the other atoms' entropy are left out. None is given where a barrier is too low for the theory, or from a molecule that the method binds by under 3kT. They haven't been checked against measurements, and aren't rates of growth or etching.", "tables": [{"of": "From the gas over the saddle. It's for a free site and an ideal gas at 1 Torr, and holds while adsorbed molecules mostly desorb again. None is given where they would mostly fill the site. The products lie above this saddle, so the whole step can be far slower.", "rates": [{"celsius": 250, "log10_per_second": {"r²SCAN+rVV10": null, "HSE06-D3(BJ)": null, "rev-vdW-DF2": -6.1, "RPBE": -16.8, "ωB97M-V": null}}, {"celsius": 350, "log10_per_second": {"r²SCAN+rVV10": -3.3, "HSE06-D3(BJ)": -3.1, "rev-vdW-DF2": -5.3, "RPBE": -14.3, "ωB97M-V": -3.6}, "spread_in_decades": 2.2}]}, {"of": "From the adsorbed complex over the saddle. The molecule can desorb instead, so this doesn't rank gases by how readily they react. The products lie above this saddle, so the whole step can be far slower.", "rates": [{"celsius": 150, "log10_per_second": {"r²SCAN+rVV10": -9.0, "HSE06-D3(BJ)": -9.2, "rev-vdW-DF2": -8.1, "RPBE": -8.2, "ωB97M-V": -9.1}, "spread_in_decades": 1.1}, {"celsius": 250, "log10_per_second": {"r²SCAN+rVV10": -5.0, "HSE06-D3(BJ)": -5.1, "rev-vdW-DF2": -4.2, "RPBE": null, "ωB97M-V": -5.1}, "spread_in_decades": 0.9}, {"celsius": 350, "log10_per_second": {"r²SCAN+rVV10": -2.2, "HSE06-D3(BJ)": -2.4, "rev-vdW-DF2": -1.6, "RPBE": null, "ωB97M-V": -2.3}, "spread_in_decades": 0.8}]}, {"of": "Backwards from the path's end over the saddle. The molecule can desorb instead, so this doesn't rank gases by how readily they react.", "rates": [{"celsius": 150, "log10_per_second": {"r²SCAN+rVV10": 5.9, "HSE06-D3(BJ)": 5.6, "rev-vdW-DF2": 6.2, "RPBE": null, "ωB97M-V": 6.1}, "spread_in_decades": 0.6}, {"celsius": 250, "log10_per_second": {"r²SCAN+rVV10": 7.1, "HSE06-D3(BJ)": 6.8, "rev-vdW-DF2": 7.3, "RPBE": null, "ωB97M-V": 7.2}, "spread_in_decades": 0.5}, {"celsius": 350, "log10_per_second": {"r²SCAN+rVV10": 7.9, "HSE06-D3(BJ)": 7.6, "rev-vdW-DF2": 8.0, "RPBE": null, "ωB97M-V": 8.0}, "spread_in_decades": 0.4}]}]}, "notes": ["Once the gas had left, the ligand moved to another atom, from La27 to La22 and La5.", "The bond Al115–F96 is already made at the path's start, so the reagent is chemically bound there, and any barrier to that bond's forming is unknown."], "states": {"about": "All of these are r²SCAN+rVV10's, unless a key names another method. An atom's number is its place in the cell, and a bonded neighbour is any atom within about 1.3 times the sum of the covalent radii, which at a saddle can be a mere contact. Energies count from the surface before the step, with any arriving gas far away. An imaginary wavenumber is from DFT's curvature along a direction that the optimiser's model gave, so its size is a lower limit. Stiff vibrations are the harmonic ones above 1300 cm⁻¹, of the atoms around the reacting bonds alone. A slab's gap and edges are those of the whole thin slab at its k-points, surface states and underside included, so they aren't the material's own. Where a molecule has no bound empty level, its LUMO is a state of its box. The dipole is the whole cell's, and is positive where its positive end is on top.", "in_order": [{"state": "the surface before the step", "is": "a minimum", "lengths_Å": {"F96–La5": 2.42, "F96–La22": 2.37}, "bonded_neighbours_Å": {"La5": "9 F at 2.38 to 2.99", "La22": "9 F at 2.37 to 2.94", "La27": "F84 2.38, F74 2.42, F85 2.49, F86 2.50, F82 2.53, F83 2.58, F97 2.86, C111 2.77, C107 2.85", "F96": "La22 2.37, La5 2.42"}, "bader_charges_e": {"La5": 2.39, "La22": 2.39, "La27": 2.28, "F96": -0.79}, "gap_eV": {"r²SCAN+rVV10": 3.96, "HSE06-D3(BJ)": 5.49}, "band_edges_from_the_vacuum_eV": {"r²SCAN+rVV10": {"highest_filled": -6.01, "lowest_empty": -2.05}, "HSE06-D3(BJ)": {"highest_filled": -6.55, "lowest_empty": -1.05}}, "dipole_e_Å": 0.01}, {"state": "the arriving gas", "is": "a molecule of AlC₃H₉", "lengths_Å": {"Al115–C124": 1.95}, "bonded_neighbours_Å": {"Al115": "C116 1.95, C120 1.95, C124 1.95", "C124": "H127 1.09, H125 1.09, H126 1.10, Al115 1.95"}, "bader_charges_e": {"Al115": 2.35, "C124": -0.75}, "homo_lumo_gap_eV": {"r²SCAN+rVV10": 5.76, "HSE06-D3(BJ)": 6.42}}, {"state": "the adsorbed complex", "is": "a minimum off the path, the lowest that was found with the gas whole, which may lie at another site", "energy_eV": -1.6, "lengths_Å": {"Al115–C124": 1.96, "Al115–F92": 1.84, "Al115–La16": 3.66}, "bonded_neighbours_Å": {"La16": "9 F at 2.41 to 2.99, C120 3.16", "F92": "Al115 1.84, La15 2.50, La16 2.54", "Al115": "F92 1.84, C124 1.96, C116 1.98, C120 1.99", "C124": "H125 1.09, H127 1.09, H126 1.10, Al115 1.96"}, "bader_charges_e": {"La16": 2.39, "F92": -0.88, "Al115": 2.43, "C124": -0.72, "sum over the atoms from the gas": 0.07}, "gap_eV": {"r²SCAN+rVV10": 3.85, "HSE06-D3(BJ)": 5.49}, "dipole_e_Å": -0.24, "other_bonds_since_the_reactants": "La5–C116, La16–C120 and F92–Al115 formed"}, {"state": "the path's start", "is": "a minimum", "energy_eV": -1.38, "lengths_Å": {"C124–La27": 3.96, "Al115–F96": 1.86, "Al115–C124": 1.97, "F96–La5": 2.58, "F96–La22": 2.48}, "other_bonds_since_the_reactants": "La3–F93, La5–C116, La14–F95 and La15–C107 formed"}, {"state": "the saddle", "is": "a saddle", "energy_eV": 0.17, "lengths_Å": {"C124–La27": 2.68, "Al115–F96": 1.77, "Al115–C124": 2.74, "F96–La5": 2.57, "F96–La22": 2.52}, "angles_deg": {"Al115–C124–La27": 116, "C124–Al115–F96": 69, "La5–F96–Al115": 100, "La22–F96–Al115": 139}, "imaginary_wavenumber_per_cm": 186, "bonded_neighbours_Å": {"La5": "9 F at 2.35 to 2.61", "La22": "9 F at 2.37 to 2.87", "La27": "F84 2.41, F85 2.49, F86 2.50, F82 2.59, F74 2.69, F83 2.77, C124 2.68, C107 2.90, C111 2.93", "F96": "Al115 1.77, La22 2.52, La5 2.57", "Al115": "F96 1.77, F90 2.36, C120 1.93, C116 1.95", "C124": "H126 1.09, H125 1.10, H127 1.10, La27 2.68"}, "bader_charges_e": {"La5": 2.37, "La22": 2.4, "La27": 2.24, "F96": -0.89, "Al115": 2.42, "C124": -0.44}, "gap_eV": {"r²SCAN+rVV10": 2.88, "HSE06-D3(BJ)": 4.51}, "dipole_e_Å": -0.11, "other_bonds_since_the_reactants": "F90–Al115 formed"}, {"state": "the path's end", "is": "a minimum", "energy_eV": -0.33, "lengths_Å": {"C124–La27": 2.55, "Al115–F96": 1.78, "Al115–C124": 3.79, "F96–La5": 2.77, "F96–La22": 2.53}, "bonded_neighbours_Å": {"La5": "9 F at 2.34 to 2.78", "La22": "9 F at 2.40 to 2.68", "La27": "F84 2.42, F86 2.51, F85 2.54, F82 2.59, F83 2.62, F74 2.66, F97 2.91, C124 2.55, C111 2.91", "F96": "Al115 1.78, La22 2.53, La5 2.77", "Al115": "F96 1.78, F90 1.80, C120 1.93, C116 1.96", "C124": "H127 1.10, H126 1.10, H125 1.10, La27 2.55"}, "bader_charges_e": {"La5": 2.38, "La22": 2.4, "La27": 2.22, "F96": -0.89, "Al115": 2.47, "C124": -0.45}, "gap_eV": {"r²SCAN+rVV10": 2.22, "HSE06-D3(BJ)": 4.07}, "dipole_e_Å": -0.22, "other_bonds_since_the_reactants": "La3–F93, La14–F95, La15–C107 and F90–Al115 formed"}, {"state": "the surface after the step", "is": "a minimum", "lengths_Å": {"C124–La27": 3.72}, "stiff_vibrations_per_cm": [1435, 1458, 2908, 2973, 2989], "bonded_neighbours_Å": {"La5": "8 F at 2.38 to 2.86, C124 2.80", "La22": "8 F at 2.37 to 2.81, C124 2.70", "La27": "F84 2.37, F74 2.41, F85 2.48, F83 2.49, F86 2.50, F82 2.54, F97 2.81, C111 2.73, C107 3.04", "C124": "H127 1.10, H125 1.11, H126 1.11, La22 2.70, La5 2.80"}, "bader_charges_e": {"La5": 2.33, "La22": 2.33, "La27": 2.29, "C124": -0.51}, "gap_eV": {"r²SCAN+rVV10": 4.01, "HSE06-D3(BJ)": 5.52}, "band_edges_from_the_vacuum_eV": {"r²SCAN+rVV10": {"highest_filled": -6.03, "lowest_empty": -2.02}, "HSE06-D3(BJ)": {"highest_filled": -6.58, "lowest_empty": -1.06}}, "dipole_e_Å": 0.03, "other_bonds_since_the_reactants": "La5–C124 and La22–C124 formed"}, {"state": "the leaving gas", "is": "a molecule of AlC₂H₆F", "lengths_Å": {"Al115–F96": 1.66}, "bonded_neighbours_Å": {"F96": "Al115 1.66", "Al115": "F96 1.66, C120 1.94, C116 1.94"}, "bader_charges_e": {"F96": -0.89, "Al115": 2.41}, "homo_lumo_gap_eV": {"r²SCAN+rVV10": 6.15, "HSE06-D3(BJ)": 6.7}}]}, "structures": {"about": "Positions in Å of the reacting groups and the atoms that hold them, with the vacuum along +z. The minima and saddles are r²SCAN+rVV10's. The slab is periodic in its plane, so two bonded atoms may be printed a cell apart.", "the path's start": "La5 2.16 6.08 14.53; La22 6.20 6.08 14.41; La27 4.11 2.30 14.47; F90 2.63 8.12 15.68; F96 4.29 5.53 15.89; Al115 3.74 5.53 17.66; C116 1.77 5.84 17.51; H117 1.48 5.71 18.57; H118 1.41 6.84 17.26; H119 1.13 5.10 17.00; C120 4.79 7.00 18.44; H121 4.65 7.07 19.53; H122 5.87 6.88 18.28; H123 4.51 7.97 18.03; C124 4.15 3.68 18.19; H125 5.20 3.41 18.09; H126 3.89 3.50 19.24; H127 3.56 2.94 17.62", "the saddle": "La5 2.08 6.05 14.34; La22 6.21 6.08 14.37; La27 4.06 2.36 14.76; F90 2.87 7.82 15.90; F96 4.16 5.67 15.78; Al115 3.52 6.10 17.38; C116 1.59 5.89 17.62; H117 1.46 5.31 18.55; H118 1.11 6.86 17.77; H119 0.99 5.34 16.89; C120 4.81 6.91 18.56; H121 4.77 6.47 19.56; H122 5.83 6.81 18.20; H123 4.62 7.98 18.67; C124 4.06 3.42 17.22; H125 4.95 4.06 17.29; H126 4.00 2.82 18.13; H127 3.12 3.98 17.14", "the path's end": "La5 2.11 6.04 14.38; La22 6.17 6.06 14.42; La27 4.12 2.34 14.69; F90 2.89 8.12 16.06; F96 4.28 6.00 16.09; Al115 3.40 6.94 17.32; C116 1.68 6.05 17.66; H117 1.80 5.47 18.58; H118 0.91 6.80 17.86; H119 1.23 5.33 16.96; C120 4.56 7.72 18.66; H121 5.00 6.95 19.30; H122 5.38 8.28 18.20; H123 4.02 8.41 19.32; C124 4.07 3.22 17.08; H125 5.02 3.70 17.37; H126 3.91 2.42 17.82; H127 3.27 3.95 17.26"}, "notes_on_the_results": {"doubts": ["In the adsorbed complex, from which the barrier counts, the gas is bonded to F92 and not to the reacting site. In r²SCAN+rVV10 0.22 eV of that value is its move from there to the path's start."]}, "run_times": ["search for low forms with the learned potential PET-MAD and D3(BJ), 3 runs (111 to 117 atoms): 1,152 to 1,441 s each on 16 vCPUs (AMD EPYC).", "r²SCAN+rVV10 relaxation, with the learned potential PET-MAD choosing the steps, 14 runs (108 to 127 atoms): 36 to 288 s each on 16 vCPUs (AMD EPYC, Intel Xeon).", "r²SCAN+rVV10 single point, with a search for lower electronic states, 17 runs (108 to 127 atoms): 63 to 220 s each on 16 vCPUs (AMD EPYC, AMD EPYC 9755, Intel Xeon, Intel Xeon 6975P-C, Intel Xeon Platinum 8375C).", "search for a molecule's low forms with the learned potential OrbMol-v2, 2 runs (10 to 13 atoms): 18 s each on 8 vCPUs (AMD EPYC).", "search for the step's paths with the learned potential PET-MAD and D3(BJ) (127 atoms): 4,647 s on 16 vCPUs (AMD EPYC).", "r²SCAN+rVV10 relaxation of a molecule in the DFT code, with the learned potential PET-MAD choosing the steps, 3 runs (10 to 13 atoms): 21 to 64 s each on 8 vCPUs (AMD EPYC, Intel Xeon).", "r²SCAN+rVV10 single point of a molecule in the DFT code, with a search for lower electronic states, 5 runs (10 to 13 atoms): 26 to 50 s each on 8 vCPUs (AMD EPYC, AMD EPYC 9755).", "r²SCAN+rVV10 search for saddles and their ends in the DFT code, with the learned potential PET-MAD choosing the steps (127 atoms): 2,042 s on 16 vCPUs (Intel Xeon).", "rev-vdW-DF2 single point of a molecule in the DFT code, with a search for lower electronic states, 4 runs (10 to 13 atoms): 19 to 76 s each on 8 vCPUs (AMD EPYC, Intel Xeon).", "RPBE single point of a molecule in the DFT code, with a search for lower electronic states, 4 runs (10 to 13 atoms): 11 to 38 s each on 8 vCPUs (AMD EPYC, Intel Xeon).", "HSE06-D3(BJ) single point of a molecule in the DFT code, with a search for lower electronic states, 4 runs (10 to 13 atoms): 29 to 81 s each on 8 vCPUs (AMD EPYC, Intel Xeon).", "ωB97M-V single point of a molecule in the DFT code, with a search for lower electronic states, 2 runs (10 to 13 atoms): 62 to 118 s each on 8 vCPUs (AMD EPYC).", "rev-vdW-DF2 single point, with a search for lower electronic states, 4 runs (108 to 117 atoms): 46 to 128 s each on 16 vCPUs (AMD EPYC).", "RPBE single point, with a search for lower electronic states, 4 runs (108 to 117 atoms): 44 to 79 s each on 16 vCPUs (AMD EPYC, Intel Xeon).", "HSE06-D3(BJ) single point, with a search for lower electronic states, 2 runs (108 to 114 atoms): 15 to 18 s each on one H100.", "ωB97M-V single point, with a search for lower electronic states (114 atoms): 45 s on one H100.", "rev-vdW-DF2 single points on 4 structures in the DFT code, with a search for lower electronic states (127 atoms): 336 s on 16 vCPUs (AMD EPYC).", "RPBE single points on 4 structures in the DFT code, with a search for lower electronic states (127 atoms): 521 s on 16 vCPUs (Intel Xeon).", "HSE06-D3(BJ) single points on 4 structures in the DFT code, with a search for lower electronic states (127 atoms): 95 s on one H100.", "ωB97M-V single points on 4 structures in the DFT code, with a search for lower electronic states (127 atoms): 143 s on one H100.", "r²SCAN+rVV10 force constants by finite differences in the DFT code, 5 runs (114 to 127 atoms): 549 to 2,281 s each on 16 vCPUs (AMD EPYC, Intel Xeon, Intel Xeon 6975P-C).", "r²SCAN+rVV10 force constants by finite differences in the DFT code, 2 runs (10 to 13 atoms): 507 to 642 s each on 8 vCPUs (AMD EPYC, Intel Xeon).", "search for bound states with the learned potential PET-MAD and D3(BJ) (127 atoms): 449 s on 16 vCPUs (AMD EPYC).", "ωB97M-V single point, with a search for lower electronic states, 3 runs (108 to 117 atoms): 36 to 41 s each on one H200.", "HSE06-D3(BJ) single point, with a search for lower electronic states, 2 runs (114 to 117 atoms): 16 to 17 s each on one H200.", "r²SCAN+rVV10 relaxation of a molecule in the DFT code, with the learned potential OrbMol-v2 choosing the steps, 2 runs (10 to 13 atoms): 20 to 28 s each on 16 vCPUs (AMD EPYC).", "a run of the DFT code that needed more memory, 2 runs (10 to 13 atoms): 31 to 49 s each on 8 vCPUs (AMD EPYC).", "ωB97M-V single point of a molecule in the DFT code, with a search for lower electronic states, 2 runs (10 to 13 atoms): 19 s each on one H200."]}